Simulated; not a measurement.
{"formula": "MgNiSb", "space_group": "F-43m", "property": "surface energy and work function", "of": {"face": "(1 0 0)", "termination": "half a plane of Ni, with MgSb at 1.51 Å beneath it as cut"}, "method": {"name": "r²SCAN on a slab", "program": "dft", "known_error": "In our r²SCAN tests, work functions were 0.2 eV too low on average and up to 0.7 (37 faces of 16 crystals), and five elements' mean surface energies within 21% of measurement; compounds' are untested."}, "notes": ["The slab has no spin, so any moment that Ni would take up at the face is left out.", "The surface stress is rough: in our test on one face of a metal, it went from 0.8 to 1.9 N/m with the mesh and the thickness.", "The cut leaves half of one plane on each side, and a face that ends in a whole plane can have very different values.", "The cut breaks 11.0 Mg–Ni (2.61 Å), 11.0 Mg–Sb (3.02 Å) and 11.0 Ni–Sb (2.61 Å) bonds per nm², for the two new faces together.", "The slab is bare and stoichiometric. A learned potential (PET-OMat) chose its cut and starting positions, from which r²SCAN relaxed it. A reconstruction may have been missed, and no other thickness was tried.", "The values leave out spin–orbit coupling."], "values": {"surface_energy_J_per_m2": 1.23, "work_function_eV": 4.05, "tensile_surface_stress_averaged_over_directions_N_per_m": 0.1, "outer_atoms_move_out_from_slab_middle_A": {"Ni": -0.31}}, "structure": {"cell": {"a": 6.033}, "sites": [["Mg", "4a", 0, 0, 0], ["Ni", "4c", 0.25, 0.25, 0.25], ["Sb", "4b", 0.5, 0.5, 0.5]], "relaxed_in": "r²SCAN", "starting_structure": "a calculated one from the Materials Project", "slab": {"atoms": 30, "thickness_A": 15.1, "surface_cell": {"a": 6.03, "b": 6.03, "gamma": 90.0}}}, "ground_state": {"method": "r²SCAN", "program": "dft", "energy_above_hull_meV_per_atom": 0, "magnetic_order": "none"}, "notes_on_the_results": {"notes": ["Another cut of this face gives 1.26 J/m², as the mean of its two sides."]}, "run_times": {"this_property": ["The learned potential PET-OMat, first guess at the structure, which DFT may not use (3 atoms): 7 s on 4 vCPUs (Intel Xeon).", "The learned potential PET-OMat, screening and relaxations of candidate slabs, 3 runs (at most 112 atoms): from 18 s (1 face) to 92 s (7 faces) on 16 vCPUs, summing to 2.1 min.", "r²SCAN relaxation in a fixed cell (21 atoms, 54 k-points, cell with vacuum, 4 steps): 4 s on one H100 GPU.", "r²SCAN relaxation in a fixed cell, 3 runs (cell with vacuum, 4 steps): from 10 s (12 atoms, 81 k-points) to 48 s (30 atoms, 36 k-points) on 16 vCPUs (AMD EPYC), summing to 76 s.", "r²SCAN single point, 6 runs: from 20 s (3 atoms, 3,211 k-points) to 2.1 min (21 atoms, 117 k-points, cell with vacuum) on 4 vCPUs, summing to 5.4 min.", "r²SCAN single point, 2 runs (cell with vacuum): 21 s (15 atoms, 169 k-points) and 45 s (30 atoms, 81 k-points) on 16 vCPUs (AMD EPYC).", "Together these used 94 vCPU-minutes and 4 s of an H100.", "These runs were for 4 cuts of its faces together."]}}